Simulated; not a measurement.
{"property": "adsorption energy", "adsorbate": "InMe3", "adsorbate_name": "trimethylindium", "adsorbate_formula": "C3H9In", "surface": "bare NiAl(110)", "series": ["Adsorption of the compounds MMe3 on bare NiAl(110), changing the central atom M", "Adsorption of InMe3 on bare silicides and aluminides, changing the compound"], "definition": "The energy of the slab with one adsorbate, less those of the relaxed clean slab and the free adsorbate, so that a negative one means binding. It has no zero-point, thermal or spin–orbit term.", "method": "Plane-wave PAW DFT, with a dipole correction and Gaussian smearing of 0.2 eV, extrapolated to none. r²SCAN+rVV10 relaxed the slabs at a cutoff of 570 eV with a shifted 2×2 mesh, and their energies are single points with a Γ-centred 3×3 mesh. rev-vdW-DF2 and vdW-DF2 each relaxed the lowest structure and its references again, with no search of its own (so a looser form may be lower in it) and with the slab scaled to its own lattice, at 510 eV (570 for vdW-DF2). The free adsorbate is in a box, at Γ with 0.01 eV of smearing, relaxed from a conformer that the learned potential OrbMol chose. The DFT code's cutoffs are the middle of a smooth edge, and its single points have its search for lower electronic states. The slab's runs have no spin.", "slab": "The slab was cut from the bulk crystal, with 4 atomic layers. The lowest 2 are held at the bulk's places. Its cell has 32 Ni and 32 Al, and one adsorbate on one side, which is 1.08 per nm².", "search": "The learned potential PET-MAD with D3 and another learned potential proposed poses from 240 starts and 48 further moves. DFT took a few steps in 17 trials, and went on to relax 9. The search was for the whole molecule, and didn't look for its reactions, whose products may lie much lower. Starts were put in contact, so a barrier may lie between the gas and a structure here.", "known_errors": "Against 21 measured energies of atoms, CH₃, CO and NO on late transition metals, most at a higher coverage than ours, r²SCAN+rVV10 failed our check. It missed them by 0.55 eV on average (23% of their mean), always binding too strongly, and changes between like cases by 0.14 eV (38%). The other methods' errors in the energies were 20% in rev-vdW-DF2, 8% in vdW-DF2 and 8% in RPBE. For CO and NO alone r²SCAN+rVV10's error was 51%, and it put CO on another site on 4 of 5 metals where it is measured on top. None of those adsorbates had In. Against the RPA on its own structures, on Cu, Ru, Mo and TiN, r²SCAN+rVV10 bound molecules more strongly by 0.42 eV on average (44%, in 38 cases), and atoms and radicals by 0.45 eV (12%, in 17). rev-vdW-DF2 did so by 21% and 13%. In 70 random cases, two searches that were at least as thorough as this one differed by over 0.05 eV in five (by up to 1.2 eV, or about 50%), and in a sixth only one of them found a minimum with the molecule whole. So a lower structure is missed in a few per cent or more. In 25 cases, 1.3 to 2 times the area moved the energy by 0.02 eV on average (1%), and 0.19 at most. On ten metallic faces two more held layers moved CO's and O's energies by 0.06 eV on average (2%), and by 0.13 at most.", "outcome": "No start stayed whole when DFT relaxed it, even one that began with no bond to the surface, so there is no value for the whole adsorbate. The rest is for the lowest product of those starts or of the same at other sites, which needn't be the lowest that there is.", "energy_of_that_product_eV": {"r²SCAN+rVV10": -1.89, "rev-vdW-DF2": -1.54, "vdW-DF2": -1.05}, "agreement": "The 3 functionals agree on the sign. They span 0.84 eV, or 44% of r²SCAN+rVV10's value.", "in_r²SCAN+rVV10": {"geometry": {"about": "A bond here is a distance within 0.4 Å of the sum of two covalent radii, or 0.3 Å with H.", "binding": "It is split into C2H6In (bonded to the surface's Al and Ni) and CH3 (bonded to the surface's Al and Ni). Within the adsorbate 1 In–C bond opened.", "bonds_to_the_surface": {"adsorbate In (which had bonds to 3 C) to surface Ni": {"ang": [2.71, 2.71], "bond_index_ICOBI": [0.23, 0.23]}, "adsorbate C (which had bonds to 3 H and 1 In) to surface Al": {"ang": [2.16], "bond_index_ICOBI": [0.52]}, "adsorbate C (which had bonds to 3 H and 1 In) to surface Ni": {"ang": [2.24, 2.24], "bond_index_ICOBI": [0.16, 0.15]}, "adsorbate In (which had bonds to 3 C) to surface Al": {"ang": [3.02, 3.03], "bond_index_ICOBI": [0.29, 0.29]}}, "height_of_its_lowest_C_over_the_outermost_Al_and_Ni_ang": 1.66, "its_most_changed_bonds_free_and_adsorbed_ang": {"In–C": [[2.169, 2.195], [2.169, 2.192]], "C–H": [[1.089, 1.107], [1.092, 1.104], [1.091, 1.101], [1.089, 1.091]]}, "largest_move_in_the_slab_but_for_H_ang": {"Ni": 0.12}, "shortest_distance_to_its_periodic_images_ang": 2.74}, "rVV10's_term_within_the_whole_eV": -0.5, "bader_charges_e": {"net_on_the_adsorbate's_atoms": -0.53, "at_its_closest_bonds_before_and_after": {"adsorbate C (which had bonds to 3 H and 1 In)": [-0.38, -0.7], "surface Ni": [-1.81, -1.88], "adsorbate In (which had bonds to 3 C)": [1.23, 0.85], "surface Al": [1.51, 1.86]}}, "dipole_of_the_free_adsorbate_debye": 0.01, "work_function_clean_and_covered_eV": [4.87, 4.39], "d_band_centre_of_the_clean_site_from_the_fermi_level_eV": {"Ni": -1.65}, "other_relaxed_structures": [{"binding": "It is split into C2H6In (bonded to the surface's Al and Ni) and CH3 (bonded to the surface's Al and Ni). Within the adsorbate 1 In–C bond opened.", "energy_from_the_same_zero_eV": -1.71}], "structure": {"about": "In Å, from the slab's nearest atom, with z along the outward normal.", "cell_ang": [[11.43, 0.0, 0.0], [-5.715, 8.082, 0.0], [0.0, 0.0, 27.0]], "adsorbate": ["In -4.21 4.04 2.26", "C -1.35 0.63 1.67", "H -2.22 0.07 2.05", "H -1.34 1.56 2.26", "H -0.45 0.08 2.01", "C -4.46 5.84 3.49", "H -3.96 5.67 4.45", "H -5.53 5.98 3.67", "H -4.05 6.74 3.03", "C -4.07 2.27 3.53", "H -4.86 2.35 4.28", "H -4.18 1.33 3.00", "H -3.10 2.28 4.04"], "nearest_atoms_of_the_slab": ["Ni 0.00 0.00 0.00", "Ni -2.70 -0.01 0.00", "Al -1.36 2.11 0.09", "Ni -2.83 4.06 -0.07", "Ni -5.61 4.03 -0.07", "Al -4.21 6.11 0.06", "Al -4.24 1.99 0.04", "Al -1.35 -2.11 0.04", "Al 1.53 2.03 0.07", "Al -4.21 -2.01 0.10", "Ni -2.76 8.10 -0.08", "Ni -5.66 -0.01 -0.08", "Ni 0.09 4.06 -0.08", "Al -1.35 0.01 -2.01"]}}, "as_the_other_functionals_relaxed_it": {"rev-vdW-DF2": {"lattice_longer_by_percent": 0.8, "binding": "It is split into C2H6In (bonded to the surface's Ni) and CH3 (bonded to the surface's Al and Ni). Within the adsorbate 1 In–C bond opened.", "bond_from_its_In_to_Ni_ang": 2.74}, "vdW-DF2": {"lattice_longer_by_percent": 2.8, "binding": "It is split into C2H6In (bonded to the surface's Ni) and CH3 (bonded to the surface's Al). Within the adsorbate 1 In–C bond opened.", "bond_from_its_C_to_Al_ang": 2.03}}, "orbital_levels_from_the_vacuum_eV": {"about": "An empty level within 1.2 eV of the vacuum is left out.", "r²SCAN+rVV10": {"free_adsorbate": {"highest_filled": -6.04, "lowest_empty": -1.29}}}, "runs_below": "They are those on the slab with its adsorbate, and any that ran out of memory. The references' had like inputs, and are left out with their warnings. The first steps were stopped after six on purpose, which the DFT code can call a failure.", "run_times": ["relaxations with a learned potential, and not DFT (77 atoms): 38 s on one shared H100.", "search for poses with the learned potential PET-MAD-S 1.6.0 and D3 (77 atoms): 1,248 s on 16 vCPUs (AMD EPYC).", "r²SCAN+rVV10 first steps from several poses in the DFT code, 5 runs (77 atoms): 345 to 2,058 s each on 8 vCPUs (AMD EPYC, Intel Xeon).", "r²SCAN+rVV10 relaxation, 9 runs (77 atoms): 372 to 1,684 s each on 8 vCPUs (AMD EPYC, Intel Xeon).", "r²SCAN+rVV10 single point, 2 runs (77 atoms): 205 to 753 s each on 8 vCPUs (AMD EPYC).", "rev-vdW-DF2 relaxation (77 atoms): 132 s on 8 vCPUs (Intel Xeon).", "rev-vdW-DF2 single point (77 atoms): 55 s on 8 vCPUs (AMD EPYC).", "vdW-DF2 relaxation (77 atoms): 627 s on 8 vCPUs (Intel Xeon).", "vdW-DF2 single point (77 atoms): 124 s on 8 vCPUs (AMD EPYC)."]}